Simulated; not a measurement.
{"formula": "WO(PO4)", "space_group": "C2/c", "property": "refractive index and optical absorption", "method": {"name": "r²SCAN+U by independent particles, moved to HSE06's gap, without excitons, local fields, phonons or spin–orbit coupling", "program": "dft", "known_error": "We have no test on magnets, and in our tests on 54 other crystals with direct gaps over 1.2 eV, it missed the refractive index measured below the gap by 3% on average."}, "notes": ["In a magnet one shift for all transitions is crude, and those within an ion's own shell, which colour many such crystals, are missing. If p, d or f levels of W form a band edge, spin–orbit coupling mixes them, which can brighten a weak or forbidden transition, though not one that parity forbids, and can shrink the spread between polarisations.", "Spin–orbit coupling, which is left out, may change the gap and this spectrum.", "The onsets share the error of HSE06's gap. In our one test on a magnet of a 4d or 5d metal HSE06's gap was about 2 eV wider than the measured one, and in 44 magnetic insulators of 3d metals it missed by 0.7 eV on average.", "The remaining notes are on the crystal's structure and ground state.", "The gap in r²SCAN+U may be too narrow, but a U on Mo or W can also open a gap in a crystal that is really a metal.", "The magnetic orders were compared without spin–orbit coupling, which is strong on W, and can change which is lowest.", "r²SCAN+U can choose the wrong magnetic order, or give one to a crystal that really has none.", "A U can give moments to a compound with one d electron that really has none, as it does the metal SrVO₃, and VO₂, whose ions really pair."], "caution": "Some of these results are doubtful; see the notes after them.", "values": {"refractive_index_at_long_wavelengths": 2.09, "electronic_permittivity": 4.36, "refractive_index_at_589_nm": 2.12, "refractive_index_at_589_nm_by_polarisation": {"perpendicular to the bc plane": 2.02, "along b": 2.06, "along c": 2.27}, "birefringence_at_long_wavelengths": 0.362, "birefringence_at_589_nm": 0.248, "abbe_number": null, "onset_of_direct_absorption_at_1_per_μm_eV": 1.32, "onset_above_band_gap_eV": 0.33, "onset_of_direct_absorption_at_10_per_μm_eV": 3.44, "direct_absorption_at_589_nm_per_μm": 2.0, "efficiency_of_an_ideal_solar_cell_0.5_μm_thick_by_direct_absorption_percent": 18.9}, "structure": {"cell": {"a": 7.436, "b": 7.293, "c": 7.34, "beta": 120.05}, "sites": [["W", "4a", 0, 0, 0], ["P", "4e", 0, 0.3836, 0.25], ["O", "4e", 0, 0.9372, 0.25], ["O", "8f", -0.0076, 0.2613, 0.0761], ["O", "8f", 0.1897, 0.5095, 0.3415]], "relaxed_in": "r²SCAN+U (U = 3 eV on W)", "starting_structure": "a calculated one from the Alexandria database"}, "ground_state": {"method": "r²SCAN+U", "program": "dft", "energy_above_hull_meV_per_atom": 15, "magnetic_order": "antiferromagnetic"}, "notes_on_the_results": {"notes": ["Every transition is moved down by 0.04 eV, which makes the least direct gap 1.18 eV, as in HSE06. The band gap in HSE06 is 0.99 eV, and without phonons nothing is absorbed between the two.", "The transition across r²SCAN+U's least direct gap is forbidden or nearly so: its Kane energy 2|p|²/m is under 0.01 eV. The first transition at that point whose mean Kane energy is 1 eV or more lies 2.23 eV higher.", "Some polarisation reaches 1 per μm at 1.24 eV, and at 3.08 eV all of them do, a spread of 1.85 eV. The first polarisation lies along c and the last at 51° from a, 68° apart. In between, the strongest absorption falls back to 1.3 per μm, at 3.05 eV.", "Up to 8 eV, the mean ε₂, smoothed by 0.1 eV, has peaks of 0.47 at 1.7 eV, 5.0 at 4.3 eV, 5.1 at 4.9 eV and 1.5 at 7.5 eV.", "Light of 589 nm lies above the direct gap, so the index there is the real part of a complex one, which we haven't tested and which can change fast with the wavelength. The mean index rises by 0.0488 from 656 to 486 nm, for an Abbe number of 22.9, which doesn't count, since the crystal absorbs at or near those wavelengths.", "Sunlight (AM1.5G) offers 48.9 mA/cm² above the band gap of 0.99 eV, of which a film 500 nm thick on a mirror, with no reflection at its front, absorbs 30.0 by direct transitions. With only the radiative loss of a perfect absorber with that gap, a film's efficiency would be 18.9%.", "HSE06 can hold up moments and open a false gap in a compound of a 4d or 5d metal that is really a metal, as many ruthenates and molybdates are.", "The remaining notes are on the crystal's structure and ground state.", "The crystal lies 15 meV per atom above another structure of this formula, one from the Materials Project in space group P2_12_12_1."]}, "run_times": {"this_property": ["HSE06 single point with band energies, 2 runs (28 atoms, 3×3×3 k-mesh, bands at 8 k-points, spin-polarised): 77 s to 1.7 min each on 16 vCPUs (AMD EPYC).", "PBEsol+U single point, 2 runs (28 atoms, 8 k-points, spin-polarised): 10 to 16 s each on 4 vCPUs (AMD EPYC).", "PBEsol+U search for the lowest filling of the orbitals (28 atoms, 8 k-points, spin-polarised, light settings): 66 s on 4 vCPUs (AMD EPYC).", "r²SCAN+U single point with independent-particle optics (28 atoms, 120 k-points, 60-point k-mesh for the optics, 196 bands, k·p interpolation between the k-points, spin-polarised): 73 s on 16 vCPUs (AMD EPYC).", "r²SCAN+U single point with independent-particle optics (28 atoms, 120 k-points, 1 k-point for the optics, 56 empty bands, spin-polarised): 62 s on 16 vCPUs (AMD EPYC).", "Together these used 90 vCPU-minutes."]}}